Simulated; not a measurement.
{"material": "Al₀.₄₃₇₅Ga₀.₅₆₂₅N/GaN on GaN(10−10)", "family": "junctions of wurtzite nitrides and oxides", "design": {"substrate": "GaN", "face": "10-10", "first": "Al0.4375Ga0.5625N", "second": "GaN"}, "junction": "Al₀.₄₃₇₅Ga₀.₅₆₂₅N/GaN on GaN(10−10)", "substrate": "GaN", "face": "10-10", "method": "VASP. Each layer is strained to the substrate's lattice and relaxed in r²SCAN+rVV10. Its band edges are HSE06's, plus the shift that spin–orbit coupling gives the valence edge in r²SCAN. A superlattice of the two, relaxed in r²SCAN, lines them up. An alloy's conduction edge is the centre of its lowest unfolded valley.", "check_against_measurements": {"summary": "Against ten measured wurtzite junctions, all with GaN or ZnO as one side, changes in the barrier for holes were worse than predicting none. That comes from ScAlN on GaN, which missed a second-hand value (Jin et al., 2020, as quoted by Lonergan et al., 2026) by 0.79 eV. Our DFT code gives the same barrier within 0.01, and the cause is unchecked. Scandium was left out of these rules after that was seen. The other nine missed by 0.07 on average, where their measured barriers average only 0.11 and none is over 0.25, so they miss the bar too. Of four barriers for electrons, two came out at about half the measured value, and one at over twice it. Larger barriers are unchecked, and the gaps weren't scored.", "properties": {"barrier for electrons": {"bar": "missed, with only four measured junctions against the six needed, which were 0.18 eV off on barriers that average 0.33", "least_change_taken_as_resolved": "0.35 eV"}, "barrier for holes": {"bar": "missed, with an error in a change of 0.25 eV, or 0.09 without one junction with scandium, where predicting no change has 0.17 and the bar is half of that", "least_change_taken_as_resolved": "0.35 eV"}}, "failed": {"barrier for holes, counting one junction with scandium, which was then left out of the family": "an error in a change of 0.25 eV, against a bar of 0.09 and 0.17 for predicting no change"}}, "limits": "The atoms are at rest and the interfaces abrupt. Each layer is taken as coherent and uniform, whether or not it could be grown so. This method's gaps are mostly too small, by up to about 0.3 eV in cubic III–V compounds, 0.5 in cubic II–VI ones and 0.9 in ZnO, so it can close a narrow gap that is really open. An alloy's small cell can split its top valence bands without any strain, which lifts its valence edge. The small cell also mixes the valleys, so the conduction edge can lie 0.3 eV above the cell's lowest level, and is then uncertain by about 0.1.", "definition": "A barrier is the step in energy that a carrier meets in passing from the first layer into the second, as the mean of the superlattice's two interfaces. For electrons it is the second layer's conduction edge less the first's, and for holes the first layer's valence edge less the second's.", "barriers_eV": {"HSE06": {"electrons": -0.427, "holes": -0.259}, "HSE06 with spin–orbit coupling": {"electrons": -0.427, "holes": -0.261}}, "alignment_as_calculated": "of type I, with both carriers in the second layer, though its smaller barrier is near enough to zero for the method's error to change the type", "first_layer": {"material": "Al0.4375Ga0.5625N", "cell": "one special quasirandom structure of 32 atoms", "unstrained_a_by_Vegards_law_A": 3.147, "mean_strain_in_plane_percent": 1.46, "strain_along_growth_axis_percent": -0.86, "mean_tensile_stress_in_plane_GPa": 5.8, "mean_bond_lengths_A": {"Al–N": 1.906, "Ga–N": 1.957}, "band_gap_eV": {"HSE06": 3.91, "HSE06 with spin–orbit coupling": 3.911}, "HSE06_valleys_above_conduction_edge_eV": {"Γ": [0.0], "U": [1.65, 1.59, 1.66], "K": [2.19], "M": [2.68, 2.4, 2.69]}, "r2SCAN_splitting_of_top_two_valence_bands_by_strain_and_the_cells_low_symmetry_eV": 0.127, "structure_before_relaxing": {"cell_A": [[10.362, 0.0, 0.0], [0.0, 6.364, 0.0], [0.0, -3.182, 5.404]], "symbols": ["Al", "N", "Al", "N", "Al", "N", "Al", "N", "Ga", "N", "Ga", "N", "Ga", "N", "Al", "N", "Ga", "N", "Ga", "N", "Ga", "N", "Ga", "N", "Al", "N", "Ga", "N", "Ga", "N", "Al", "N"], "positions_A": [[1.295, 0.0, 1.801], [3.238, 0.0, 1.801], [3.886, 1.591, 0.901], [0.648, 1.591, 0.901], [1.295, -1.591, 4.503], [3.238, -1.591, 4.503], [3.886, 0.0, 3.602], [0.648, 0.0, 3.602], [1.295, 3.182, 1.801], [3.238, 3.182, 1.801], [3.886, 4.773, 0.901], [0.648, 4.773, 0.901], [1.295, 1.591, 4.503], [3.238, 1.591, 4.503], [3.886, 3.182, 3.602], [0.648, 3.182, 3.602], [6.476, 0.0, 1.801], [8.419, 0.0, 1.801], [9.067, 1.591, 0.901], [5.829, 1.591, 0.901], [6.476, -1.591, 4.503], [8.419, -1.591, 4.503], [9.067, 0.0, 3.602], [5.829, 0.0, 3.602], [6.476, 3.182, 1.801], [8.419, 3.182, 1.801], [9.067, 4.773, 0.901], [5.829, 4.773, 0.901], [6.476, 1.591, 4.503], [8.419, 1.591, 4.503], [9.067, 3.182, 3.602], [5.829, 3.182, 3.602]]}, "structure_after_relaxing": {"cell_A": [[10.362, 0.0, 0.0], [0.0, 6.364, 0.0], [0.0, -3.182, 5.404]], "symbols": ["Al", "N", "Al", "N", "Al", "N", "Al", "N", "Ga", "N", "Ga", "N", "Ga", "N", "Al", "N", "Ga", "N", "Ga", "N", "Ga", "N", "Ga", "N", "Al", "N", "Ga", "N", "Ga", "N", "Al", "N"], "positions_A": [[1.313, 0.004, 1.8], [3.228, 0.035, 1.809], [3.868, 1.59, 0.9], [0.694, 1.557, 0.89], [1.31, -1.597, 4.5], [3.24, -1.597, 4.494], [3.854, -0.005, 3.604], [0.705, -0.036, 3.595], [1.307, 3.18, 1.805], [3.271, 3.148, 1.814], [3.887, 4.775, 0.907], [0.678, 4.808, 0.932], [1.305, 1.602, 4.494], [3.276, 1.597, 4.454], [3.881, 3.188, 3.605], [0.614, 3.222, 3.63], [6.456, 0.008, 1.803], [8.415, 0.004, 1.794], [9.077, 1.593, 0.902], [5.786, 1.627, 0.929], [6.457, -1.592, 4.501], [8.429, -1.624, 4.473], [9.091, -0.006, 3.606], [5.762, -0.002, 3.615], [6.459, 3.174, 1.806], [8.385, 3.175, 1.83], [9.064, 4.767, 0.907], [5.854, 4.738, 0.931], [6.466, 1.591, 4.491], [8.444, 1.621, 4.468], [9.063, 3.185, 3.598], [5.79, 3.184, 3.575]]}}, "second_layer": {"material": "GaN", "cell": "four atoms", "unstrained_a_by_Vegards_law_A": 3.182, "mean_strain_in_plane_percent": 0.0, "strain_along_growth_axis_percent": -0.0, "mean_tensile_stress_in_plane_GPa": 0.0, "mean_bond_lengths_A": {"Ga–N": 1.947}, "band_gap_eV": {"HSE06": 3.224, "HSE06 with spin–orbit coupling": 3.222}, "HSE06_valleys_above_conduction_edge_eV": {"Γ": [-0.0], "U": [2.18, 2.18, 2.18], "K": [3.11], "M": [3.15, 3.15, 3.15]}, "r2SCAN_splitting_of_top_two_valence_bands_eV": 0.004, "structure_before_relaxing": {"cell_A": [[5.181, 0.0, 0.0], [0.0, 3.182, 0.0], [0.0, -1.591, 2.756]], "symbols": ["Ga", "N", "Ga", "N"], "positions_A": [[1.295, 0.0, 1.837], [3.238, 0.0, 1.837], [3.886, 1.591, 0.919], [0.648, 1.591, 0.919]]}, "structure_after_relaxing": {"cell_A": [[5.181, 0.0, 0.0], [0.0, 3.182, 0.0], [0.0, -1.591, 2.756]], "symbols": ["Ga", "N", "Ga", "N"], "positions_A": [[1.291, 0.0, 1.837], [3.243, 0.0, 1.837], [3.881, 1.591, 0.919], [0.652, 1.591, 0.919]]}}, "superlattice_before_relaxing": {"cell_A": [[10.362, 0.0, 0.0], [0.0, 6.364, 0.0], [0.0, 0.0, 21.83]], "symbols": ["Al", "N", "Al", "N", "Al", "N", "Al", "N", "Ga", "N", "Ga", "N", "Ga", "N", "Al", "N", "Ga", "N", "Ga", "N", "Ga", "N", "Ga", "N", "Al", "N", "Ga", "N", "Ga", "N", "Al", "N", "Al", "N", "Al", "N", "Al", "N", "Al", "N", "Ga", "N", "Ga", "N", "Ga", "N", "Al", "N", "Ga", "N", "Ga", "N", "Ga", "N", "Ga", "N", "Al", "N", "Ga", "N", "Ga", "N", "Al", "N", "Ga", "N", "Ga", "N", "Ga", "N", "Ga", "N", "Ga", "N", "Ga", "N", "Ga", "N", "Ga", "N", "Ga", "N", "Ga", "N", "Ga", "N", "Ga", "N", "Ga", "N", "Ga", "N", "Ga", "N", "Ga", "N", "Ga", "N", "Ga", "N", "Ga", "N", "Ga", "N", "Ga", "N", "Ga", "N", "Ga", "N", "Ga", "N", "Ga", "N", "Ga", "N", "Ga", "N", "Ga", "N", "Ga", "N", "Ga", "N", "Ga", "N", "Ga", "N"], "positions_A": [[1.313, 0.004, 1.8], [3.228, 0.035, 1.809], [3.868, 1.59, 0.9], [0.694, 1.557, 0.89], [1.31, 4.767, 4.5], [3.24, 4.767, 4.494], [3.854, 6.359, 3.604], [0.705, 6.328, 3.595], [1.307, 3.18, 1.805], [3.271, 3.148, 1.814], [3.887, 4.775, 0.907], [0.678, 4.808, 0.932], [1.305, 1.602, 4.494], [3.276, 1.597, 4.454], [3.881, 3.188, 3.605], [0.614, 3.222, 3.63], [6.456, 0.008, 1.803], [8.415, 0.004, 1.794], [9.077, 1.593, 0.902], [5.786, 1.627, 0.929], [6.457, 4.772, 4.501], [8.429, 4.74, 4.473], [9.091, 6.358, 3.606], [5.762, 6.362, 3.615], [6.459, 3.174, 1.806], [8.385, 3.175, 1.83], [9.064, 4.767, 0.907], [5.854, 4.738, 0.931], [6.466, 1.591, 4.491], [8.444, 1.621, 4.468], [9.063, 3.185, 3.598], [5.79, 3.184, 3.575], [1.313, 3.186, 7.204], [3.228, 3.217, 7.212], [3.868, 4.772, 6.304], [0.694, 4.739, 6.294], [1.31, 1.585, 9.903], [3.24, 1.585, 9.897], [3.854, 3.177, 9.008], [0.705, 3.146, 8.999], [1.307, 6.362, 7.209], [3.271, 6.33, 7.218], [3.887, 1.593, 6.311], [0.678, 1.626, 6.336], [1.305, 4.784, 9.898], [3.276, 4.779, 9.858], [3.881, 0.006, 9.009], [0.614, 0.04, 9.034], [6.456, 3.19, 7.207], [8.415, 3.186, 7.198], [9.077, 4.775, 6.306], [5.786, 4.809, 6.333], [6.457, 1.59, 9.905], [8.429, 1.558, 9.877], [9.091, 3.176, 9.01], [5.762, 3.18, 9.019], [6.459, 6.356, 7.21], [8.385, 6.357, 7.234], [9.064, 1.585, 6.311], [5.854, 1.556, 6.335], [6.466, 4.773, 9.895], [8.444, 4.803, 9.872], [9.063, 0.003, 9.002], [5.79, 0.002, 8.979], [1.291, 0.0, 12.645], [3.243, -0.0, 12.645], [3.881, 1.591, 11.726], [0.652, 1.591, 11.726], [1.291, 4.773, 15.4], [3.243, 4.773, 15.4], [3.881, 6.364, 14.482], [0.652, 0.0, 14.482], [1.291, 3.182, 18.156], [3.243, 3.182, 18.156], [3.881, 4.773, 17.238], [0.652, 4.773, 17.238], [1.291, 1.591, 20.912], [3.243, 1.591, 20.912], [3.881, 3.182, 19.993], [0.652, 3.182, 19.993], [1.291, 3.182, 12.645], [3.243, 3.182, 12.645], [3.881, 4.773, 11.726], [0.652, 4.773, 11.726], [1.291, 1.591, 15.4], [3.243, 1.591, 15.4], [3.881, 3.182, 14.482], [0.652, 3.182, 14.482], [1.291, 0.0, 18.156], [3.243, -0.0, 18.156], [3.881, 1.591, 17.238], [0.652, 1.591, 17.238], [1.291, 4.773, 20.912], [3.243, 4.773, 20.912], [3.881, 6.364, 19.993], [0.652, -0.0, 19.993], [6.472, 0.0, 12.645], [8.424, -0.0, 12.645], [9.062, 1.591, 11.726], [5.833, 1.591, 11.726], [6.472, 4.773, 15.4], [8.424, 4.773, 15.4], [9.062, 6.364, 14.482], [5.833, 0.0, 14.482], [6.472, 3.182, 18.156], [8.424, 3.182, 18.156], [9.062, 4.773, 17.238], [5.833, 4.773, 17.238], [6.472, 1.591, 20.912], [8.424, 1.591, 20.912], [9.062, 3.182, 19.993], [5.833, 3.182, 19.993], [6.472, 3.182, 12.645], [8.424, 3.182, 12.645], [9.062, 4.773, 11.726], [5.833, 4.773, 11.726], [6.472, 1.591, 15.4], [8.424, 1.591, 15.4], [9.062, 3.182, 14.482], [5.833, 3.182, 14.482], [6.472, 0.0, 18.156], [8.424, -0.0, 18.156], [9.062, 1.591, 17.238], [5.833, 1.591, 17.238], [6.472, 4.773, 20.912], [8.424, 4.773, 20.912], [9.062, 6.364, 19.993], [5.833, -0.0, 19.993]]}, "superlattice_after_relaxing": {"cell_A": [[10.362, 0.0, 0.0], [0.0, 6.364, 0.0], [0.0, 0.0, 21.83]], "symbols": ["Al", "N", "Al", "N", "Al", "N", "Al", "N", "Ga", "N", "Ga", "N", "Ga", "N", "Al", "N", "Ga", "N", "Ga", "N", "Ga", "N", "Ga", "N", "Al", "N", "Ga", "N", "Ga", "N", "Al", "N", "Al", "N", "Al", "N", "Al", "N", "Al", "N", "Ga", "N", "Ga", "N", "Ga", "N", "Al", "N", "Ga", "N", "Ga", "N", "Ga", "N", "Ga", "N", "Al", "N", "Ga", "N", "Ga", "N", "Al", "N", "Ga", "N", "Ga", "N", "Ga", "N", "Ga", "N", "Ga", "N", "Ga", "N", "Ga", "N", "Ga", "N", "Ga", "N", "Ga", "N", "Ga", "N", "Ga", "N", "Ga", "N", "Ga", "N", "Ga", "N", "Ga", "N", "Ga", "N", "Ga", "N", "Ga", "N", "Ga", "N", "Ga", "N", "Ga", "N", "Ga", "N", "Ga", "N", "Ga", "N", "Ga", "N", "Ga", "N", "Ga", "N", "Ga", "N", "Ga", "N", "Ga", "N", "Ga", "N"], "positions_A": [[1.308, -0.001, 1.807], [3.223, 0.036, 1.815], [3.877, 1.591, 0.922], [0.666, 1.556, 0.936], [1.304, 4.766, 4.504], [3.233, 4.767, 4.494], [3.849, 6.358, 3.608], [0.698, 6.323, 3.599], [1.3, 3.185, 1.811], [3.264, 3.148, 1.823], [3.881, 4.773, 0.917], [0.672, 4.81, 0.926], [1.298, 1.599, 4.495], [3.271, 1.596, 4.456], [3.875, 3.188, 3.611], [0.608, 3.224, 3.636], [6.449, 0.004, 1.795], [8.406, 0.001, 1.789], [9.062, 1.599, 0.908], [5.789, 1.63, 0.922], [6.451, 4.772, 4.5], [8.422, 4.741, 4.476], [9.082, 6.358, 3.604], [5.757, 6.361, 3.611], [6.454, 3.176, 1.805], [8.375, 3.18, 1.838], [9.061, 4.765, 0.906], [5.846, 4.734, 0.918], [6.461, 1.591, 4.49], [8.44, 1.621, 4.47], [9.056, 3.187, 3.603], [5.783, 3.184, 3.574], [1.307, 3.187, 7.202], [3.223, 3.22, 7.207], [3.863, 4.771, 6.3], [0.688, 4.739, 6.296], [1.297, 1.587, 9.893], [3.216, 1.584, 9.847], [3.85, 3.181, 9.0], [0.696, 3.147, 8.992], [1.301, 6.361, 7.211], [3.265, 6.326, 7.212], [3.882, 1.592, 6.312], [0.673, 1.625, 6.337], [1.3, 4.778, 9.899], [3.272, 4.779, 9.86], [3.877, 0.0, 9.0], [0.607, 0.035, 9.037], [6.449, 3.189, 7.21], [8.408, 3.186, 7.204], [9.071, 4.775, 6.309], [5.78, 4.808, 6.332], [6.464, 1.585, 9.897], [8.43, 1.555, 9.885], [9.084, 3.179, 9.018], [5.758, 3.18, 9.028], [6.454, 6.354, 7.208], [8.379, 6.357, 7.238], [9.059, 1.586, 6.316], [5.85, 1.555, 6.335], [6.462, 4.778, 9.899], [8.437, 4.807, 9.884], [9.058, 0.001, 9.007], [5.784, 0.001, 8.975], [1.296, 0.005, 12.638], [3.248, 0.001, 12.638], [3.876, 1.59, 11.703], [0.68, 1.593, 11.681], [1.297, 4.772, 15.395], [3.249, 4.773, 15.4], [3.886, 6.365, 14.478], [0.659, 0.003, 14.477], [1.296, 3.181, 18.157], [3.248, 3.179, 18.162], [3.885, 4.773, 17.242], [0.66, 4.773, 17.235], [1.305, 1.588, 20.921], [3.266, 1.592, 20.961], [3.885, 3.176, 20.001], [0.661, 3.178, 19.999], [1.297, 3.177, 12.638], [3.25, 3.181, 12.636], [3.887, 4.774, 11.718], [0.659, 4.771, 11.732], [1.297, 1.592, 15.399], [3.249, 1.592, 15.398], [3.887, 3.182, 14.477], [0.659, 3.18, 14.476], [1.297, 0.001, 18.153], [3.249, 0.003, 18.162], [3.887, 1.592, 17.237], [0.658, 1.592, 17.236], [1.295, 4.777, 20.909], [3.247, 4.773, 20.909], [3.885, 6.371, 20.003], [0.66, 0.004, 19.99], [6.477, 0.003, 12.652], [8.433, 0.003, 12.65], [9.079, 1.587, 11.722], [5.832, 1.588, 11.733], [6.476, 4.773, 15.402], [8.43, 4.772, 15.398], [9.069, 6.365, 14.484], [5.838, 0.0, 14.486], [6.477, 3.182, 18.152], [8.43, 3.182, 18.15], [9.069, 4.773, 17.234], [5.838, 4.774, 17.238], [6.466, 1.596, 20.917], [8.423, 1.594, 20.904], [9.068, 3.18, 19.985], [5.837, 3.182, 19.984], [6.476, 3.179, 12.646], [8.433, 3.178, 12.638], [9.066, 4.777, 11.729], [5.842, 4.776, 11.739], [6.477, 1.591, 15.402], [8.429, 1.592, 15.399], [9.068, 3.181, 14.478], [5.84, 3.182, 14.483], [6.476, 0.001, 18.158], [8.429, 0.001, 18.152], [9.068, 1.591, 17.234], [5.838, 1.59, 17.238], [6.476, 4.769, 20.907], [8.432, 4.77, 20.899], [9.067, 6.367, 19.989], [5.839, 0.001, 19.997]]}, "run_times": ["r²SCAN+rVV10 relaxation of a strained layer in VASP, 2 runs (4 to 32 atoms): 87 to 814 s each on 16 vCPUs (AMD EPYC, Intel Xeon).", "r²SCAN and HSE06 levels of a strained layer in VASP, 2 runs (4 to 32 atoms): 257 to 2,300 s each on 16 vCPUs (AMD EPYC).", "r²SCAN levels of a strained layer, without and with spin–orbit coupling, in VASP, 2 runs (4 to 32 atoms): 47 to 978 s each on 16 vCPUs (AMD EPYC).", "r²SCAN relaxation of the superlattice in VASP, 2 runs (128 atoms): 436 to 5,162 s each on 60 vCPUs (AMD EPYC)."]}